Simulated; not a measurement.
{"formula": "SrWON2", "space_group": "Pca2_1", "property": "infrared spectrum", "method": {"name": "r²SCAN, from the harmonic vibrations at Γ and the Born charges", "program": "dft", "known_error": "In our tests of r²SCAN on 200 measured infrared and Raman lines of 41 crystals, half of the frequencies were within 1.6% and nine in ten within 7%, soft ones worst, but no intensity was compared with a measurement."}, "notes": ["By symmetry, the optical modes are 15A2, seen in Raman spectra alone; and 14A1 + 14B1 + 14B2, seen in both Raman and infrared spectra.", "Only a few kinds of bond are examined in naming a mode's motion, so it may also stretch others.", "The lines are at their harmonic, transverse frequencies. Stability away from Γ wasn't calculated. Intensities are areas, averaged over directions and for a mole of the formula as it's written. A relative one has the largest as 100, and is null where symmetry forbids the line. Brackets give the direction of the field that is absorbed. Only the main shares of the kinetic energy are given.", "The values leave out spin–orbit coupling.", "The remaining notes are on the crystal's structure and ground state.", "The gap in r²SCAN is typically 20 to 30% too narrow, by our tests."], "caution": "Some of these results are doubtful; see the notes after them.", "values": {"infrared_active_lines": 42, "strongest_line_cm-1": 772, "its_intensity_km_per_mol": 1704, "total_intensity_km_per_mol": 10233, "highest_polar_longitudinal_frequency_cm-1": 1032, "lines": [{"frequency_cm-1": 73, "symmetry": "B1 (∥ a)", "relative_intensity": 5, "raman_active": true, "kinetic_energy": "O 41%, N 37%, Sr 19%"}, {"frequency_cm-1": 86, "symmetry": "A1 (∥ c)", "relative_intensity": 5, "raman_active": true, "kinetic_energy": "W 36%, O 25%, Sr 23%"}, {"frequency_cm-1": 88, "symmetry": "B2 (∥ b)", "relative_intensity": 3, "raman_active": true, "kinetic_energy": "N 41%, Sr 26%, O 24%"}, {"frequency_cm-1": 94, "symmetry": "A2", "relative_intensity": null, "raman_active": true, "kinetic_energy": "W 81%"}, {"frequency_cm-1": 95, "symmetry": "A1 (∥ c)", "relative_intensity": 0, "raman_active": true, "kinetic_energy": "W 63%, Sr 18%, O 16%"}, {"frequency_cm-1": 114, "symmetry": "A2", "relative_intensity": null, "raman_active": true, "kinetic_energy": "Sr 95%"}, {"frequency_cm-1": 114, "symmetry": "A1 (∥ c)", "relative_intensity": 0, "raman_active": true, "kinetic_energy": "Sr 91%"}, {"frequency_cm-1": 115, "symmetry": "B2 (∥ b)", "relative_intensity": 0, "raman_active": true, "kinetic_energy": "Sr 97%"}, {"frequency_cm-1": 117, "symmetry": "B1 (∥ a)", "relative_intensity": 4, "raman_active": true, "kinetic_energy": "O 29%, Sr 27%, W 25%"}, {"frequency_cm-1": 124, "symmetry": "A1 (∥ c)", "relative_intensity": 1, "raman_active": true, "kinetic_energy": "Sr 74%, W 20%"}, {"frequency_cm-1": 127, "symmetry": "A2", "relative_intensity": null, "raman_active": true, "kinetic_energy": "Sr 75%, W 22%"}, {"frequency_cm-1": 131, "symmetry": "A2", "relative_intensity": null, "raman_active": true, "kinetic_energy": "Sr 92%"}, {"frequency_cm-1": 139, "symmetry": "B1 (∥ a)", "relative_intensity": 0, "raman_active": true, "kinetic_energy": "W 63%, Sr 23%"}, {"frequency_cm-1": 145, "symmetry": "B2 (∥ b)", "relative_intensity": 1, "raman_active": true, "kinetic_energy": "Sr 62%, W 17%, N 16%"}, {"frequency_cm-1": 152, "symmetry": "B1 (∥ a)", "relative_intensity": 0, "raman_active": true, "kinetic_energy": "Sr 64%, W 15%"}, {"frequency_cm-1": 155, "symmetry": "B2 (∥ b)", "relative_intensity": 0, "raman_active": true, "kinetic_energy": "Sr 78%, W 18%"}, {"frequency_cm-1": 156, "symmetry": "B1 (∥ a)", "relative_intensity": 2, "raman_active": true, "kinetic_energy": "Sr 75%, W 16%"}, {"frequency_cm-1": 167, "symmetry": "A2", "relative_intensity": null, "raman_active": true, "kinetic_energy": "W 86%"}, {"frequency_cm-1": 170, "symmetry": "B2 (∥ b)", "relative_intensity": 4, "raman_active": true, "kinetic_energy": "W 81%"}, {"frequency_cm-1": 179, "symmetry": "B1 (∥ a)", "relative_intensity": 0, "raman_active": true, "kinetic_energy": "Sr 59%, N 17%, O 16%"}, {"frequency_cm-1": 182, "symmetry": "A1 (∥ c)", "relative_intensity": 1, "raman_active": true, "kinetic_energy": "Sr 39%, O 34%, W 15%"}, {"frequency_cm-1": 214, "symmetry": "A1 (∥ c)", "relative_intensity": 0, "raman_active": true, "kinetic_energy": "W 57%, Sr 24%"}, {"frequency_cm-1": 225, "symmetry": "A2", "relative_intensity": null, "raman_active": true, "kinetic_energy": "W 61%, N 21%, Sr 18%"}, {"frequency_cm-1": 237, "symmetry": "B1 (∥ a)", "relative_intensity": 21, "raman_active": true, "kinetic_energy": "W 73%, N 25%"}, {"frequency_cm-1": 260, "symmetry": "B2 (∥ b)", "relative_intensity": 0, "raman_active": true, "kinetic_energy": "W 86%"}, {"frequency_cm-1": 260, "symmetry": "B1 (∥ a)", "relative_intensity": 84, "raman_active": true, "kinetic_energy": "N 45%, O 34%, W 20%"}, {"frequency_cm-1": 266, "symmetry": "A2", "relative_intensity": null, "raman_active": true, "kinetic_energy": "O 76%, N 16%"}, {"frequency_cm-1": 271, "symmetry": "A1 (∥ c)", "relative_intensity": 0, "raman_active": true, "kinetic_energy": "N 66%, O 24%"}, {"frequency_cm-1": 282, "symmetry": "B2 (∥ b)", "relative_intensity": 88, "raman_active": true, "kinetic_energy": "O 53%, N 34%"}, {"frequency_cm-1": 311, "symmetry": "B2 (∥ b)", "relative_intensity": 47, "raman_active": true, "kinetic_energy": "N 72%, O 21%"}, {"frequency_cm-1": 328, "symmetry": "B1 (∥ a)", "relative_intensity": 4, "raman_active": true, "kinetic_energy": "N 85%"}, {"frequency_cm-1": 335, "symmetry": "A1 (∥ c)", "relative_intensity": 11, "raman_active": true, "kinetic_energy": "O 79%"}, {"frequency_cm-1": 342, "symmetry": "A2", "relative_intensity": null, "raman_active": true, "kinetic_energy": "O 60%, N 36%"}, {"frequency_cm-1": 356, "symmetry": "A2", "relative_intensity": null, "raman_active": true, "kinetic_energy": "N 75%"}, {"frequency_cm-1": 371, "symmetry": "A1 (∥ c)", "relative_intensity": 11, "raman_active": true, "kinetic_energy": "N 95%"}, {"frequency_cm-1": 374, "symmetry": "B2 (∥ b)", "relative_intensity": 2, "raman_active": true, "kinetic_energy": "O 57%, N 42%"}, {"frequency_cm-1": 395, "symmetry": "A1 (∥ c)", "relative_intensity": 13, "raman_active": true, "kinetic_energy": "N 75%"}, {"frequency_cm-1": 400, "symmetry": "A2", "relative_intensity": null, "raman_active": true, "kinetic_energy": "N 83%, O 16%"}, {"frequency_cm-1": 423, "symmetry": "A2", "relative_intensity": null, "raman_active": true, "kinetic_energy": "N 89%"}, {"frequency_cm-1": 433, "symmetry": "A1 (∥ c)", "relative_intensity": 15, "raman_active": true, "kinetic_energy": "N 93%"}, {"frequency_cm-1": 461, "symmetry": "B1 (∥ a)", "relative_intensity": 0, "raman_active": true, "kinetic_energy": "O 59%, N 34%"}, {"frequency_cm-1": 473, "symmetry": "A2", "relative_intensity": null, "raman_active": true, "kinetic_energy": "O 56%, N 43%"}, {"frequency_cm-1": 488, "symmetry": "B2 (∥ b)", "relative_intensity": 4, "raman_active": true, "kinetic_energy": "N 84%, O 16%"}, {"frequency_cm-1": 495, "symmetry": "B2 (∥ b)", "relative_intensity": 10, "raman_active": true, "kinetic_energy": "N 57%, O 43%"}, {"frequency_cm-1": 506, "symmetry": "B1 (∥ a)", "relative_intensity": 0, "raman_active": true, "kinetic_energy": "N 96%"}, {"frequency_cm-1": 533, "symmetry": "A1 (∥ c)", "relative_intensity": 3, "raman_active": true, "kinetic_energy": "O 87%"}, {"frequency_cm-1": 560, "symmetry": "B1 (∥ a)", "relative_intensity": 3, "raman_active": true, "kinetic_energy": "O 80%, N 17%"}, {"frequency_cm-1": 565, "symmetry": "A2", "relative_intensity": null, "raman_active": true, "kinetic_energy": "O 57%, N 42%"}, {"frequency_cm-1": 586, "symmetry": "B2 (∥ b)", "relative_intensity": 42, "raman_active": true, "kinetic_energy": "O 52%, N 47%"}, {"frequency_cm-1": 733, "symmetry": "A1 (∥ c)", "relative_intensity": 19, "raman_active": true, "kinetic_energy": "N 94%", "motion": "stretches W–N"}, {"frequency_cm-1": 772, "symmetry": "B1 (∥ a)", "relative_intensity": 100, "raman_active": true, "kinetic_energy": "N 96%", "motion": "stretches W–N"}, {"frequency_cm-1": 793, "symmetry": "B2 (∥ b)", "relative_intensity": 2, "raman_active": true, "kinetic_energy": "N 92%", "motion": "stretches W–N"}, {"frequency_cm-1": 825, "symmetry": "A2", "relative_intensity": null, "raman_active": true, "kinetic_energy": "N 89%", "motion": "stretches W–N"}, {"frequency_cm-1": 830, "symmetry": "A1 (∥ c)", "relative_intensity": 74, "raman_active": true, "kinetic_energy": "N 95%", "motion": "stretches W–N"}, {"frequency_cm-1": 990, "symmetry": "B1 (∥ a)", "relative_intensity": 0, "raman_active": true, "kinetic_energy": "N 96%", "motion": "stretches W–N"}, {"frequency_cm-1": 1007, "symmetry": "B2 (∥ b)", "relative_intensity": 18, "raman_active": true, "kinetic_energy": "N 89%", "motion": "stretches W–N"}, {"frequency_cm-1": 1039, "symmetry": "A2", "relative_intensity": null, "raman_active": true, "kinetic_energy": "N 92%", "motion": "stretches W–N"}]}, "structure": {"cell": {"a": 5.558, "b": 5.577, "c": 8.393}, "sites": [["Sr", "4a", 0.2424, 0.2456, 0], ["W", "4a", 0.2363, 0.7381, 0.2396], ["O", "4a", 0.0441, 0.032, 0.2762], ["N", "4a", 0.0088, 0.4811, 0.7685], ["N", "4a", 0.2477, 0.7599, 0.0267]], "relaxed_in": "r²SCAN", "starting_structure": "a calculated one from the Open Quantum Materials Database"}, "ground_state": {"method": "r²SCAN", "program": "dft", "energy_above_hull_meV_per_atom": 6, "magnetic_order": "none"}, "notes_on_the_results": {"notes": ["The second strongest line, at 282 cm⁻¹, is 88% as strong as the strongest, so a small error could make them change places.", "The Born charges, as means over directions and each element's atoms, are 2.56 for Sr, 7.36 for W, −3.23 for O and −3.34 for N. A line's dipole needn't follow from the mean Born charges, since their principal values run from 5.84 to 8.42 for W, from −5.98 to −1.69 for O and from −7.10 to −1.74 for N.", "The remaining notes are on the crystal's structure and ground state.", "The crystal lies 6 meV per atom above another structure of this formula, one from OQMD in space group P1."]}, "run_times": {"this_property": ["r²SCAN DFPT Γ-point phonons, permittivity and Born charges with their ground state (20 atoms, 90 k-points, further k-points of its own for the field's response): 2.6 min on 16 vCPUs (Intel Xeon)."]}}